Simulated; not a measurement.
{"material": "amorphous Al₀.₅Ca₀.₅O₀.₇₆N₀.₃₃ on GaN", "family": "amorphous insulators on GaN and silicon carbide", "design": {"channel": "GaN", "host": "Ca", "guest": "Al", "share": 0.5, "nitrogen": 0.3}, "what": "one periodic stack of amorphous Al₀.₅Ca₀.₅O₀.₇₆N₀.₃₃ and GaN(0001), with two interfaces", "formula": "Al31Ca31Ga120H18N143O52", "method": "Quenched from the melt with the learned potential PET-MAD, and partly relaxed in r²SCAN with the channel's inner planes held. The barriers use this stack's line-up, HSE06 edges for the channel, and dielectric-dependent PBE0 edges for the vibrating glass. The channel is two mirrored halves, whose backs are capped with hydrogen and face each other across a gap.", "check_against_measurements": {"summary": "Barriers for holes were compared with 18 photoemission values from three groups, mostly of simple oxides on GaN. A change of insulator within one group's values was 0.63 eV off, against 1.03 eV for predicting no change, but among the metal oxides alone it was hardly better than predicting no change. Barriers for electrons failed the same check (1.6 eV off, no better than no change), and oxynitrides, the interface's own dipole and the other properties are unchecked.", "properties": {"barrier for holes": {"bar": "missed, with an error in a change of 0.63 eV, where 0.5 was allowed and predicting no change gives 1.03", "least_change_taken_as_resolved": "0.65 eV"}}, "failed": {"barrier for electrons": "an error in a change of 1.63 eV, against a bar of 0.50 and 1.60 for predicting no change"}}, "known_limit": "Against 12 measured cases on GaN and SiC, ten of this method's conduction edges were within about 0.8 eV, as often high as low. MgO's was about 3 eV too low, and that of an oxide of Al and Ti 1.5 eV too high. So a change in the barrier for electrons between insulators was no better than predicting none.", "caveats": ["By our own rule, a cell is partly crystallised if its cations' strongest Bragg peak is over half a perfect crystal's. Glassy ones have 0.15 to 0.4 of it, and some lie between.", "The hybrid's gaps of these glasses can miss those of real films by about 2 eV either way. Silica's is 9.9 eV against a measured 8.9 (Afanas'ev and Stesmans, 2000), and MgO's barriers on GaN are 2.3 eV for holes and 0.1 for electrons, against a measured 1.2 and 2.8 (Supardan and colleagues, 2019)."], "against_photoemission": "This very pair wasn't compared. In the check's Al₂O₃ on GaN, the insulator's conduction edge over the channel's valence edge is 0.13 eV above the median of 3 series of measurements (whose values span 0.8 eV), and the barrier for holes is within 0.1 eV of the median of 2 series of measurements (whose values span 0.8 eV). In the check's Al₀.₆₄Ti₀.₃₆O₁.₆₈ on GaN, the insulator's conduction edge over the channel's valence edge is 1.55 eV above one group's measured value, and the barrier for holes is 0.66 eV above one group's measured value. Nitrogen moves the valence edge, and this design may miss by another amount.", "quench_ps": 13.8, "partly_crystallised": false, "strongest_bragg_peak_of_the_cations": 0.194, "barriers_ev": {"electrons": 1.016, "holes": 0.187}, "r2scan_gap_at_one_k_point_ev": 0.861, "largest_force_left_ev_angstrom": 0.047, "structure_from_learned_potential": {"lattice_angstrom": [[9.567, 5.524, 0.0], [-9.567, 5.524, 0.0], [0.0, 0.0, 48.401]], "sites_fractional": [["Ga", 0.0123, 0.5041, 0.5792], ["Ga", 0.1757, 0.8475, 0.5749], ["Ga", 0.0106, 0.026, 0.5812], ["Ga", 0.156, 0.3147, 0.5811], ["Ga", 0.3021, 0.6489, 0.58], ["Ga", 0.3395, 0.1741, 0.5819], ["Ga", 0.497, 0.507, 0.5799], ["Ga", 0.6769, 0.8329, 0.585], ["Ga", 0.4959, 0.9927, 0.5733], ["Ga", 0.6702, 0.3452, 0.582], ["Ga", 0.8566, 0.675, 0.5841], ["Ga", 0.8365, 0.1654, 0.5741], ["N", 0.162, 0.6741, 0.5623], ["N", 0.3444, 0.0143, 0.564], ["N", 0.179, 0.1697, 0.5637], ["N", 0.3221, 0.4929, 0.5671], ["N", 0.4942, 0.8214, 0.5699], ["N", 0.506, 0.3424, 0.5675], ["N", 0.6766, 0.6678, 0.5688], ["N", 0.831, 0.9976, 0.5661], ["N", 0.6665, 0.1684, 0.5694], ["N", 0.841, 0.5016, 0.5677], ["N", 0.0047, 0.8496, 0.568], ["N", 0.9993, 0.3316, 0.5654], ["Ga", 0.1665, 0.667, 0.5239], ["Ga", 0.3333, 0.0027, 0.5244], ["Ga", 0.1682, 0.1669, 0.5252], ["Ga", 0.3315, 0.498, 0.5266], ["Ga", 0.4996, 0.8287, 0.5268], ["Ga", 0.4996, 0.334, 0.527], ["Ga", 0.6689, 0.6664, 0.5278], ["Ga", 0.8331, 0.9973, 0.5257], ["Ga", 0.6671, 0.169, 0.5253], ["Ga", 0.8348, 0.5014, 0.527], ["Ga", 0.9987, 0.8352, 0.5268], ["Ga", 0.0022, 0.335, 0.5251], ["N", 0.0, 0.5, 0.5128], ["N", 0.1667, 0.8333, 0.5128], ["N", 0.0, 0.0, 0.5128], ["N", 0.1667, 0.3333, 0.5128], ["N", 0.3333, 0.6667, 0.5128], ["N", 0.3333, 0.1667, 0.5128], ["N", 0.5, 0.5, 0.5128], ["N", 0.6667, 0.8333, 0.5128], ["N", 0.5, 0.0, 0.5128], ["N", 0.6667, 0.3333, 0.5128], ["N", 0.8333, 0.6667, 0.5128], ["N", 0.8333, 0.1667, 0.5128], ["Ga", 0.0, 0.5, 0.4724], ["Ga", 0.1667, 0.8333, 0.4724], ["Ga", 0.0, 0.0, 0.4724], ["Ga", 0.1667, 0.3333, 0.4724], ["Ga", 0.3333, 0.6667, 0.4724], ["Ga", 0.3333, 0.1667, 0.4724], ["Ga", 0.5, 0.5, 0.4724], ["Ga", 0.6667, 0.8333, 0.4724], ["Ga", 0.5, 0.0, 0.4724], ["Ga", 0.6667, 0.3333, 0.4724], ["Ga", 0.8333, 0.6667, 0.4724], ["Ga", 0.8333, 0.1667, 0.4724], ["N", 0.1667, 0.6667, 0.4591], ["N", 0.3333, 1.0, 0.4591], ["N", 0.1667, 0.1667, 0.4591], ["N", 0.3333, 0.5, 0.4591], ["N", 0.5, 0.8333, 0.4591], ["N", 0.5, 0.3333, 0.4591], ["N", 0.6667, 0.6667, 0.4591], ["N", 0.8333, 1.0, 0.4591], ["N", 0.6667, 0.1667, 0.4591], ["N", 0.8333, 0.5, 0.4591], ["N", 0.0, 0.8333, 0.4591], ["N", 1.0, 0.3333, 0.4591], ["Ga", 0.1667, 0.6667, 0.4187], ["Ga", 0.3333, 1.0, 0.4187], ["Ga", 0.1667, 0.1667, 0.4187], ["Ga", 0.3333, 0.5, 0.4187], ["Ga", 0.5, 0.8333, 0.4187], ["Ga", 0.5, 0.3333, 0.4187], ["Ga", 0.6667, 0.6667, 0.4187], ["Ga", 0.8333, 1.0, 0.4187], ["Ga", 0.6667, 0.1667, 0.4187], ["Ga", 0.8333, 0.5, 0.4187], ["Ga", 0.0, 0.8333, 0.4187], ["Ga", 1.0, 0.3333, 0.4187], ["N", 0.0, 0.5, 0.4055], ["N", 0.1667, 0.8333, 0.4055], ["N", 0.0, 0.0, 0.4055], ["N", 0.1667, 0.3333, 0.4055], ["N", 0.3333, 0.6667, 0.4055], ["N", 0.3333, 0.1667, 0.4055], ["N", 0.5, 0.5, 0.4055], ["N", 0.6667, 0.8333, 0.4055], ["N", 0.5, 0.0, 0.4055], ["N", 0.6667, 0.3333, 0.4055], ["N", 0.8333, 0.6667, 0.4055], ["N", 0.8333, 0.1667, 0.4055], ["Ga", 0.0, 0.5, 0.3651], ["Ga", 0.1667, 0.8333, 0.3651], ["Ga", 0.0, 0.0, 0.3651], ["Ga", 0.1667, 0.3333, 0.3651], ["Ga", 0.3333, 0.6667, 0.3651], ["Ga", 0.3333, 0.1667, 0.3651], ["Ga", 0.5, 0.5, 0.3651], ["Ga", 0.6667, 0.8333, 0.3651], ["Ga", 0.5, 0.0, 0.3651], ["Ga", 0.6667, 0.3333, 0.3651], ["Ga", 0.8333, 0.6667, 0.3651], ["Ga", 0.8333, 0.1667, 0.3651], ["N", 0.1667, 0.6667, 0.3518], ["N", 0.3333, 1.0, 0.3518], ["N", 0.1667, 0.1667, 0.3518], ["N", 0.3333, 0.5, 0.3518], ["N", 0.5, 0.8333, 0.3518], ["N", 0.5, 0.3333, 0.3518], ["N", 0.6667, 0.6667, 0.3518], ["N", 0.8333, 1.0, 0.3518], ["N", 0.6667, 0.1667, 0.3518], ["N", 0.8333, 0.5, 0.3518], ["N", 0.0, 0.8333, 0.3518], ["N", 1.0, 0.3333, 0.3518], ["H", 0.3333, 1.0, 0.3308], ["H", 0.1667, 0.1667, 0.3308], ["H", 0.3333, 0.5, 0.3308], ["H", 0.5, 0.8333, 0.3308], ["H", 0.6667, 0.6667, 0.3308], ["H", 0.6667, 0.1667, 0.3308], ["H", 0.8333, 0.5, 0.3308], ["H", 0.0, 0.8333, 0.3308], ["H", 1.0, 0.3333, 0.3308], ["Ga", 0.9951, 0.4954, 0.9972], ["Ga", 0.1642, 0.8295, 0.9986], ["Ga", 0.0011, 0.0013, 0.9964], ["Ga", 0.1648, 0.334, 0.002], ["Ga", 0.3283, 0.6623, 0.0015], ["Ga", 0.3313, 0.1667, 0.0009], ["Ga", 0.4994, 0.4976, 0.9995], ["Ga", 0.6656, 0.8334, 0.0082], ["Ga", 0.4952, 0.9985, 0.9992], ["Ga", 0.6663, 0.3323, 0.9995], ["Ga", 0.8343, 0.6652, 0.9956], ["Ga", 0.8303, 0.1645, 1.0], ["N", 0.1611, 0.6627, 0.0135], ["N", 0.3296, 0.9978, 0.0125], ["N", 0.1653, 0.166, 0.0139], ["N", 0.3356, 0.4995, 0.0139], ["N", 0.4969, 0.833, 0.0134], ["N", 0.5, 0.3327, 0.0134], ["N", 0.6663, 0.6653, 0.0125], ["N", 0.8339, 1.0, 0.0133], ["N", 0.6628, 0.1635, 0.0134], ["N", 0.8315, 0.4991, 0.0127], ["N", 0.9981, 0.8327, 0.0116], ["N", 0.9955, 0.3313, 0.0132], ["Ga", 0.1644, 0.6658, 0.0533], ["Ga", 0.3321, 0.9993, 0.0532], ["Ga", 0.1663, 0.166, 0.0536], ["Ga", 0.334, 0.4997, 0.0539], ["Ga", 0.4977, 0.8336, 0.0546], ["Ga", 0.5004, 0.333, 0.0535], ["Ga", 0.6675, 0.664, 0.0539], ["Ga", 0.8367, 0.0027, 0.0542], ["Ga", 0.6663, 0.1668, 0.0534], ["Ga", 0.8338, 0.5003, 0.0527], ["Ga", 0.9996, 0.8331, 0.0521], ["Ga", 0.9994, 0.3343, 0.0534], ["N", 0.0, 0.5, 0.0669], ["N", 0.1667, 0.8333, 0.0669], ["N", 0.0, 0.0, 0.0669], ["N", 0.1667, 0.3333, 0.0669], ["N", 0.3333, 0.6667, 0.0669], ["N", 0.3333, 0.1667, 0.0669], ["N", 0.5, 0.5, 0.0669], ["N", 0.6667, 0.8333, 0.0669], ["N", 0.5, 0.0, 0.0669], ["N", 0.6667, 0.3333, 0.0669], ["N", 0.8333, 0.6667, 0.0669], ["N", 0.8333, 0.1667, 0.0669], ["Ga", 0.0, 0.5, 0.1073], ["Ga", 0.1667, 0.8333, 0.1073], ["Ga", 0.0, 0.0, 0.1073], ["Ga", 0.1667, 0.3333, 0.1073], ["Ga", 0.3333, 0.6667, 0.1073], ["Ga", 0.3333, 0.1667, 0.1073], ["Ga", 0.5, 0.5, 0.1073], ["Ga", 0.6667, 0.8333, 0.1073], ["Ga", 0.5, 0.0, 0.1073], ["Ga", 0.6667, 0.3333, 0.1073], ["Ga", 0.8333, 0.6667, 0.1073], ["Ga", 0.8333, 0.1667, 0.1073], ["N", 0.1667, 0.6667, 0.1205], ["N", 0.3333, 1.0, 0.1205], ["N", 0.1667, 0.1667, 0.1205], ["N", 0.3333, 0.5, 0.1205], ["N", 0.5, 0.8333, 0.1205], ["N", 0.5, 0.3333, 0.1205], ["N", 0.6667, 0.6667, 0.1205], ["N", 0.8333, 1.0, 0.1205], ["N", 0.6667, 0.1667, 0.1205], ["N", 0.8333, 0.5, 0.1205], ["N", 0.0, 0.8333, 0.1205], ["N", 1.0, 0.3333, 0.1205], ["Ga", 0.1667, 0.6667, 0.161], ["Ga", 0.3333, 1.0, 0.161], ["Ga", 0.1667, 0.1667, 0.161], ["Ga", 0.3333, 0.5, 0.161], ["Ga", 0.5, 0.8333, 0.161], ["Ga", 0.5, 0.3333, 0.161], ["Ga", 0.6667, 0.6667, 0.161], ["Ga", 0.8333, 1.0, 0.161], ["Ga", 0.6667, 0.1667, 0.161], ["Ga", 0.8333, 0.5, 0.161], ["Ga", 0.0, 0.8333, 0.161], ["Ga", 1.0, 0.3333, 0.161], ["N", 0.0, 0.5, 0.1742], ["N", 0.1667, 0.8333, 0.1742], ["N", 0.0, 0.0, 0.1742], ["N", 0.1667, 0.3333, 0.1742], ["N", 0.3333, 0.6667, 0.1742], ["N", 0.3333, 0.1667, 0.1742], ["N", 0.5, 0.5, 0.1742], ["N", 0.6667, 0.8333, 0.1742], ["N", 0.5, 0.0, 0.1742], ["N", 0.6667, 0.3333, 0.1742], ["N", 0.8333, 0.6667, 0.1742], ["N", 0.8333, 0.1667, 0.1742], ["Ga", 0.0, 0.5, 0.2146], ["Ga", 0.1667, 0.8333, 0.2146], ["Ga", 0.0, 0.0, 0.2146], ["Ga", 0.1667, 0.3333, 0.2146], ["Ga", 0.3333, 0.6667, 0.2146], ["Ga", 0.3333, 0.1667, 0.2146], ["Ga", 0.5, 0.5, 0.2146], ["Ga", 0.6667, 0.8333, 0.2146], ["Ga", 0.5, 0.0, 0.2146], ["Ga", 0.6667, 0.3333, 0.2146], ["Ga", 0.8333, 0.6667, 0.2146], ["Ga", 0.8333, 0.1667, 0.2146], ["N", 0.1667, 0.6667, 0.2279], ["N", 0.3333, 1.0, 0.2279], ["N", 0.1667, 0.1667, 0.2279], ["N", 0.3333, 0.5, 0.2279], ["N", 0.5, 0.8333, 0.2279], ["N", 0.5, 0.3333, 0.2279], ["N", 0.6667, 0.6667, 0.2279], ["N", 0.8333, 1.0, 0.2279], ["N", 0.6667, 0.1667, 0.2279], ["N", 0.8333, 0.5, 0.2279], ["N", 0.0, 0.8333, 0.2279], ["N", 1.0, 0.3333, 0.2279], ["H", 0.3333, 1.0, 0.2489], ["H", 0.1667, 0.1667, 0.2489], ["H", 0.3333, 0.5, 0.2489], ["H", 0.5, 0.8333, 0.2489], ["H", 0.6667, 0.6667, 0.2489], ["H", 0.6667, 0.1667, 0.2489], ["H", 0.8333, 0.5, 0.2489], ["H", 0.0, 0.8333, 0.2489], ["H", 1.0, 0.3333, 0.2489], ["O", 0.5067, 0.489, 0.9606], ["O", 0.8401, 0.5282, 0.7923], ["Ca", 0.9835, 0.2932, 0.9353], ["O", 0.7999, 0.4576, 0.9092], ["Al", 0.9487, 0.556, 0.8218], ["Al", 0.3014, 0.189, 0.8998], ["Al", 0.6556, 0.1555, 0.9501], ["Al", 0.1174, 0.5149, 0.728], ["O", 0.3157, 0.6029, 0.8607], ["N", 0.6858, 0.5897, 0.6578], ["N", 0.3532, 0.9642, 0.7162], ["Al", 0.345, 0.8985, 0.7512], ["Ca", 0.7015, 0.232, 0.6552], ["O", 0.2301, 0.9278, 0.7725], ["O", 0.6249, 0.229, 0.8658], ["Ca", 0.0376, 0.9578, 0.8706], ["Al", 0.6211, 0.6452, 0.6889], ["Al", 0.6393, 0.1646, 0.7536], ["O", 0.2625, 0.2075, 0.8655], ["N", 0.9918, 0.497, 0.9572], ["Ca", 0.346, 0.5118, 0.9376], ["N", 0.523, 0.9911, 0.7709], ["O", 0.7891, 0.7245, 0.7446], ["N", 0.5223, 0.7207, 0.7614], ["O", 0.8044, 0.1566, 0.962], ["Ca", 0.3102, 0.9797, 0.6454], ["O", 0.4666, 0.5319, 0.6172], ["N", 0.0139, 0.0288, 0.9585], ["N", 0.0163, 0.1814, 0.8366], ["Ca", 0.7016, 0.7485, 0.9359], ["Al", 0.5027, 0.334, 0.9474], ["O", 0.314, 0.6538, 0.9643], ["O", 0.5732, 0.2869, 0.8078], ["N", 0.5424, 0.5143, 0.7178], ["O", 0.1681, 0.3352, 0.9641], ["O", 0.9542, 0.5036, 0.7275], ["Ca", 0.8797, 0.1799, 0.7174], ["N", 0.3355, 0.1729, 0.6201], ["N", 0.9354, 0.6699, 0.6211], ["Ca", 0.0209, 0.8537, 0.9363], ["O", 0.7556, 0.0926, 0.8513], ["Ca", 0.776, 0.6897, 0.8156], ["Al", 0.3377, 0.6463, 0.7659], ["O", 0.6712, 0.1647, 0.7163], ["N", 0.4941, 0.6806, 0.6697], ["O", 0.2888, 0.2408, 0.7297], ["Ca", 0.9867, 0.6922, 0.7558], ["Al", 0.8479, 0.0183, 0.8297], ["O", 0.172, 0.5254, 0.6928], ["O", 0.8471, 0.1613, 0.6698], ["N", 0.8242, 0.6541, 0.9571], ["O", 0.5021, 0.6775, 0.9067], ["O", 0.8477, 0.4523, 0.6671], ["Ca", 0.7427, 0.4207, 0.7112], ["O", 0.2385, 0.8446, 0.6093], ["Ca", 0.9053, 0.8426, 0.6501], ["Ca", 0.0143, 0.5487, 0.8862], ["Al", 0.4741, 0.3252, 0.7247], ["O", 0.9627, 0.8459, 0.7879], ["N", 0.2158, 0.6702, 0.9123], ["N", 0.9732, 0.0317, 0.735], ["O", 0.5374, 0.8051, 0.8175], ["Ca", 0.3564, 0.7702, 0.6951], ["Al", 0.1818, 0.1648, 0.6367], ["O", 0.5198, 0.0248, 0.6673], ["Ca", 0.3009, 0.4257, 0.7003], ["O", 0.6027, 0.5369, 0.7822], ["Ca", 0.2106, 0.3741, 0.8732], ["Al", 0.611, 0.0665, 0.877], ["Al", 0.1303, 0.2017, 0.7473], ["O", 0.6801, 0.3683, 0.6208], ["Al", 0.6447, 0.2961, 0.9005], ["O", 0.1074, 0.7157, 0.8127], ["O", 0.1261, 0.0206, 0.66], ["O", 0.502, 0.0106, 0.9611], ["Al", 0.5048, 0.0946, 0.6998], ["Ca", 0.0338, 0.3346, 0.7909], ["N", 0.0508, 0.169, 0.6115], ["Ca", 0.4876, 0.3227, 0.8475], ["Ca", 0.439, 0.5466, 0.8121], ["N", 0.6604, 0.3243, 0.9591], ["O", 0.2112, 0.2681, 0.9169], ["O", 0.5034, 0.2561, 0.6918], ["O", 0.595, 0.5671, 0.8467], ["Ca", 0.3293, 0.7681, 0.8325], ["O", 0.6572, 0.1469, 0.9127], ["O", 0.8022, 0.2344, 0.7708], ["N", 0.1074, 0.1571, 0.7833], ["Al", 0.9481, 0.9887, 0.7743], ["Al", 0.3704, 0.7125, 0.8917], ["O", 0.9315, 0.3879, 0.8297], ["O", 0.1791, 0.8133, 0.9602], ["Ca", 0.6879, 0.1823, 0.8133], ["Al", 0.1682, 0.1745, 0.8216], ["Al", 0.7923, 0.5271, 0.6407], ["O", 0.2365, 0.3252, 0.6574], ["N", 0.1337, 0.5386, 0.6114], ["Al", 0.1734, 0.1867, 0.9509], ["Ca", 0.6729, 0.9354, 0.6637], ["Al", 0.8793, 0.8529, 0.7197], ["Al", 0.166, 0.6509, 0.9487], ["O", 0.2471, 0.5413, 0.7932], ["O", 0.3367, 0.1977, 0.9618], ["Ca", 0.0305, 0.6372, 0.6872], ["N", 0.2417, 0.692, 0.7423], ["Ca", 0.7465, 0.6016, 0.8817], ["N", 0.5807, 0.3014, 0.751], ["N", 0.7116, 0.8394, 0.6229], ["Al", 0.1149, 0.6886, 0.6255], ["O", 0.9011, 0.6126, 0.8513], ["O", 0.8581, 0.8056, 0.9017], ["O", 0.1082, 0.3496, 0.7374], ["O", 0.1767, 0.0141, 0.8255], ["Al", 0.8261, 0.4951, 0.9472], ["Al", 0.6603, 0.4141, 0.7823], ["Ca", 0.6045, 0.7708, 0.8621], ["O", 0.9911, 0.3348, 0.8858], ["Al", 0.5957, 0.8776, 0.784], ["Al", 0.5948, 0.6682, 0.638], ["O", 0.7644, 0.8275, 0.6922], ["Al", 0.9249, 0.2604, 0.8539], ["Ca", 0.0213, 0.3079, 0.6452], ["O", 0.998, 0.7997, 0.7081], ["Ca", 0.4756, 0.3629, 0.6461], ["Ca", 0.18, 0.0172, 0.7064], ["Ca", 0.3496, 0.9324, 0.9239], ["N", 0.4664, 0.8934, 0.877], ["Ca", 0.3657, 0.1734, 0.7837], ["Al", 0.608, 0.6241, 0.7509], ["O", 0.3353, 0.3165, 0.8152], ["O", 0.7927, 0.9732, 0.793], ["O", 0.83, 0.8706, 0.8447], ["O", 0.2068, 0.008, 0.9066], ["N", 0.4886, 0.3038, 0.9093], ["Al", 0.1232, 0.8779, 0.8022], ["O", 0.2036, 0.7376, 0.6579], ["Ca", 0.2962, 0.5646, 0.6447]]}, "structure_after_r2scan": {"lattice_angstrom": [[9.567, 5.524, 0.0], [-9.567, 5.524, 0.0], [0.0, 0.0, 48.401]], "sites_fractional": [["Ga", 0.0134, 0.5037, 0.5792], ["Ga", 0.1762, 0.8469, 0.5753], ["Ga", 0.0099, 0.0258, 0.5815], ["Ga", 0.1555, 0.3145, 0.5814], ["Ga", 0.3032, 0.6486, 0.5803], ["Ga", 0.3386, 0.1733, 0.5822], ["Ga", 0.4973, 0.5065, 0.5802], ["Ga", 0.6778, 0.8323, 0.5855], ["Ga", 0.4954, 0.9922, 0.574], ["Ga", 0.6701, 0.345, 0.582], ["Ga", 0.8573, 0.674, 0.5844], ["Ga", 0.8369, 0.1649, 0.5747], ["N", 0.1632, 0.6741, 0.5624], ["N", 0.3439, 0.0135, 0.5642], ["N", 0.1779, 0.1693, 0.5639], ["N", 0.3226, 0.4925, 0.5673], ["N", 0.495, 0.8216, 0.5701], ["N", 0.5055, 0.3417, 0.5676], ["N", 0.6773, 0.6672, 0.5691], ["N", 0.8312, 0.9973, 0.5663], ["N", 0.6665, 0.168, 0.5697], ["N", 0.8417, 0.5011, 0.5677], ["N", 0.0053, 0.849, 0.5683], ["N", 0.9996, 0.331, 0.5654], ["Ga", 0.1666, 0.6671, 0.5241], ["Ga", 0.3333, 0.0028, 0.5247], ["Ga", 0.1683, 0.1669, 0.5254], ["Ga", 0.3314, 0.4978, 0.5268], ["Ga", 0.4995, 0.8286, 0.5271], ["Ga", 0.4996, 0.3341, 0.5271], ["Ga", 0.6691, 0.6664, 0.5281], ["Ga", 0.8331, 0.9973, 0.526], ["Ga", 0.6671, 0.1688, 0.5256], ["Ga", 0.835, 0.5014, 0.5271], ["Ga", 0.9989, 0.8353, 0.5271], ["Ga", 0.0021, 0.3348, 0.5253], ["N", 0.0, 0.5, 0.5128], ["N", 0.1667, 0.8333, 0.5128], ["N", 0.0, 0.0, 0.5128], ["N", 0.1667, 0.3333, 0.5128], ["N", 0.3333, 0.6667, 0.5128], ["N", 0.3333, 0.1667, 0.5128], ["N", 0.5, 0.5, 0.5128], ["N", 0.6667, 0.8333, 0.5128], ["N", 0.5, 0.0, 0.5128], ["N", 0.6667, 0.3333, 0.5128], ["N", 0.8333, 0.6667, 0.5128], ["N", 0.8333, 0.1667, 0.5128], ["Ga", 0.0, 0.5, 0.4724], ["Ga", 0.1667, 0.8333, 0.4724], ["Ga", 0.0, 0.0, 0.4724], ["Ga", 0.1667, 0.3333, 0.4724], ["Ga", 0.3333, 0.6667, 0.4724], ["Ga", 0.3333, 0.1667, 0.4724], ["Ga", 0.5, 0.5, 0.4724], ["Ga", 0.6667, 0.8333, 0.4724], ["Ga", 0.5, 0.0, 0.4724], ["Ga", 0.6667, 0.3333, 0.4724], ["Ga", 0.8333, 0.6667, 0.4724], ["Ga", 0.8333, 0.1667, 0.4724], ["N", 0.1667, 0.6667, 0.4591], ["N", 0.3333, 1.0, 0.4591], ["N", 0.1667, 0.1667, 0.4591], ["N", 0.3333, 0.5, 0.4591], ["N", 0.5, 0.8333, 0.4591], ["N", 0.5, 0.3333, 0.4591], ["N", 0.6667, 0.6667, 0.4591], ["N", 0.8333, 1.0, 0.4591], ["N", 0.6667, 0.1667, 0.4591], ["N", 0.8333, 0.5, 0.4591], ["N", 0.0, 0.8333, 0.4591], ["N", 1.0, 0.3333, 0.4591], ["Ga", 0.1667, 0.6667, 0.4187], ["Ga", 0.3333, 1.0, 0.4187], ["Ga", 0.1667, 0.1667, 0.4187], ["Ga", 0.3333, 0.5, 0.4187], ["Ga", 0.5, 0.8333, 0.4187], ["Ga", 0.5, 0.3333, 0.4187], ["Ga", 0.6667, 0.6667, 0.4187], ["Ga", 0.8333, 1.0, 0.4187], ["Ga", 0.6667, 0.1667, 0.4187], ["Ga", 0.8333, 0.5, 0.4187], ["Ga", 0.0, 0.8333, 0.4187], ["Ga", 1.0, 0.3333, 0.4187], ["N", 0.0, 0.5, 0.4055], ["N", 0.1667, 0.8333, 0.4055], ["N", 0.0, 0.0, 0.4055], ["N", 0.1667, 0.3333, 0.4055], ["N", 0.3333, 0.6667, 0.4055], ["N", 0.3333, 0.1667, 0.4055], ["N", 0.5, 0.5, 0.4055], ["N", 0.6667, 0.8333, 0.4055], ["N", 0.5, 0.0, 0.4055], ["N", 0.6667, 0.3333, 0.4055], ["N", 0.8333, 0.6667, 0.4055], ["N", 0.8333, 0.1667, 0.4055], ["Ga", 0.0, 0.5, 0.3651], ["Ga", 0.1667, 0.8333, 0.3651], ["Ga", 0.0, 0.0, 0.3651], ["Ga", 0.1667, 0.3333, 0.3651], ["Ga", 0.3333, 0.6667, 0.3651], ["Ga", 0.3333, 0.1667, 0.3651], ["Ga", 0.5, 0.5, 0.3651], ["Ga", 0.6667, 0.8333, 0.3651], ["Ga", 0.5, 0.0, 0.3651], ["Ga", 0.6667, 0.3333, 0.3651], ["Ga", 0.8333, 0.6667, 0.3651], ["Ga", 0.8333, 0.1667, 0.3651], ["N", 0.1667, 0.6667, 0.3518], ["N", 0.3333, 1.0, 0.3518], ["N", 0.1667, 0.1667, 0.3518], ["N", 0.3333, 0.5, 0.3518], ["N", 0.5, 0.8333, 0.3518], ["N", 0.5, 0.3333, 0.3518], ["N", 0.6667, 0.6667, 0.3518], ["N", 0.8333, 1.0, 0.3518], ["N", 0.6667, 0.1667, 0.3518], ["N", 0.8333, 0.5, 0.3518], ["N", 0.0, 0.8333, 0.3518], ["N", 1.0, 0.3333, 0.3518], ["H", 0.3333, 1.0, 0.3308], ["H", 0.1667, 0.1667, 0.3308], ["H", 0.3333, 0.5, 0.3308], ["H", 0.5, 0.8333, 0.3308], ["H", 0.6667, 0.6667, 0.3308], ["H", 0.6667, 0.1667, 0.3308], ["H", 0.8333, 0.5, 0.3308], ["H", 0.0, 0.8333, 0.3308], ["H", 1.0, 0.3333, 0.3308], ["Ga", 0.995, 0.4954, 0.9972], ["Ga", 0.164, 0.8291, 0.9986], ["Ga", 0.0007, 0.001, 0.9965], ["Ga", 0.1645, 0.3336, 0.002], ["Ga", 0.3277, 0.6618, 0.0015], ["Ga", 0.3313, 0.1668, 0.0012], ["Ga", 0.4992, 0.4972, 0.9993], ["Ga", 0.6655, 0.8336, 0.0083], ["Ga", 0.4952, 0.9983, 0.9993], ["Ga", 0.6665, 0.3319, 0.9996], ["Ga", 0.8341, 0.6646, 0.9955], ["Ga", 0.8303, 0.1645, 0.0001], ["N", 0.1611, 0.6626, 0.0135], ["N", 0.3297, 0.9979, 0.0126], ["N", 0.1656, 0.1662, 0.014], ["N", 0.3355, 0.4992, 0.0138], ["N", 0.4963, 0.8325, 0.0133], ["N", 0.5004, 0.3328, 0.0134], ["N", 0.6659, 0.6651, 0.0124], ["N", 0.8339, 0.0002, 0.0134], ["N", 0.6627, 0.1633, 0.0135], ["N", 0.8316, 0.4987, 0.0127], ["N", 0.998, 0.8323, 0.0117], ["N", 0.9958, 0.3314, 0.0133], ["Ga", 0.1642, 0.6658, 0.0533], ["Ga", 0.332, 0.9993, 0.0532], ["Ga", 0.1663, 0.1661, 0.0536], ["Ga", 0.3339, 0.4996, 0.0538], ["Ga", 0.4975, 0.8336, 0.0544], ["Ga", 0.5005, 0.3331, 0.0535], ["Ga", 0.6674, 0.6638, 0.0537], ["Ga", 0.8368, 0.0029, 0.0541], ["Ga", 0.6662, 0.1669, 0.0534], ["Ga", 0.8339, 0.5003, 0.0526], ["Ga", 0.9996, 0.8331, 0.052], ["Ga", 0.9994, 0.3344, 0.0533], ["N", 0.0, 0.5, 0.0669], ["N", 0.1667, 0.8333, 0.0669], ["N", 0.0, 0.0, 0.0669], ["N", 0.1667, 0.3333, 0.0669], ["N", 0.3333, 0.6667, 0.0669], ["N", 0.3333, 0.1667, 0.0669], ["N", 0.5, 0.5, 0.0669], ["N", 0.6667, 0.8333, 0.0669], ["N", 0.5, 0.0, 0.0669], ["N", 0.6667, 0.3333, 0.0669], ["N", 0.8333, 0.6667, 0.0669], ["N", 0.8333, 0.1667, 0.0669], ["Ga", 0.0, 0.5, 0.1073], ["Ga", 0.1667, 0.8333, 0.1073], ["Ga", 0.0, 0.0, 0.1073], ["Ga", 0.1667, 0.3333, 0.1073], ["Ga", 0.3333, 0.6667, 0.1073], ["Ga", 0.3333, 0.1667, 0.1073], ["Ga", 0.5, 0.5, 0.1073], ["Ga", 0.6667, 0.8333, 0.1073], ["Ga", 0.5, 0.0, 0.1073], ["Ga", 0.6667, 0.3333, 0.1073], ["Ga", 0.8333, 0.6667, 0.1073], ["Ga", 0.8333, 0.1667, 0.1073], ["N", 0.1667, 0.6667, 0.1205], ["N", 0.3333, 1.0, 0.1205], ["N", 0.1667, 0.1667, 0.1205], ["N", 0.3333, 0.5, 0.1205], ["N", 0.5, 0.8333, 0.1205], ["N", 0.5, 0.3333, 0.1205], ["N", 0.6667, 0.6667, 0.1205], ["N", 0.8333, 1.0, 0.1205], ["N", 0.6667, 0.1667, 0.1205], ["N", 0.8333, 0.5, 0.1205], ["N", 0.0, 0.8333, 0.1205], ["N", 1.0, 0.3333, 0.1205], ["Ga", 0.1667, 0.6667, 0.161], ["Ga", 0.3333, 1.0, 0.161], ["Ga", 0.1667, 0.1667, 0.161], ["Ga", 0.3333, 0.5, 0.161], ["Ga", 0.5, 0.8333, 0.161], ["Ga", 0.5, 0.3333, 0.161], ["Ga", 0.6667, 0.6667, 0.161], ["Ga", 0.8333, 1.0, 0.161], ["Ga", 0.6667, 0.1667, 0.161], ["Ga", 0.8333, 0.5, 0.161], ["Ga", 0.0, 0.8333, 0.161], ["Ga", 1.0, 0.3333, 0.161], ["N", 0.0, 0.5, 0.1742], ["N", 0.1667, 0.8333, 0.1742], ["N", 0.0, 0.0, 0.1742], ["N", 0.1667, 0.3333, 0.1742], ["N", 0.3333, 0.6667, 0.1742], ["N", 0.3333, 0.1667, 0.1742], ["N", 0.5, 0.5, 0.1742], ["N", 0.6667, 0.8333, 0.1742], ["N", 0.5, 0.0, 0.1742], ["N", 0.6667, 0.3333, 0.1742], ["N", 0.8333, 0.6667, 0.1742], ["N", 0.8333, 0.1667, 0.1742], ["Ga", 0.0, 0.5, 0.2146], ["Ga", 0.1667, 0.8333, 0.2146], ["Ga", 0.0, 0.0, 0.2146], ["Ga", 0.1667, 0.3333, 0.2146], ["Ga", 0.3333, 0.6667, 0.2146], ["Ga", 0.3333, 0.1667, 0.2146], ["Ga", 0.5, 0.5, 0.2146], ["Ga", 0.6667, 0.8333, 0.2146], ["Ga", 0.5, 0.0, 0.2146], ["Ga", 0.6667, 0.3333, 0.2146], ["Ga", 0.8333, 0.6667, 0.2146], ["Ga", 0.8333, 0.1667, 0.2146], ["N", 0.1667, 0.6667, 0.2279], ["N", 0.3333, 1.0, 0.2279], ["N", 0.1667, 0.1667, 0.2279], ["N", 0.3333, 0.5, 0.2279], ["N", 0.5, 0.8333, 0.2279], ["N", 0.5, 0.3333, 0.2279], ["N", 0.6667, 0.6667, 0.2279], ["N", 0.8333, 1.0, 0.2279], ["N", 0.6667, 0.1667, 0.2279], ["N", 0.8333, 0.5, 0.2279], ["N", 0.0, 0.8333, 0.2279], ["N", 1.0, 0.3333, 0.2279], ["H", 0.3333, 1.0, 0.2489], ["H", 0.1667, 0.1667, 0.2489], ["H", 0.3333, 0.5, 0.2489], ["H", 0.5, 0.8333, 0.2489], ["H", 0.6667, 0.6667, 0.2489], ["H", 0.6667, 0.1667, 0.2489], ["H", 0.8333, 0.5, 0.2489], ["H", 0.0, 0.8333, 0.2489], ["H", 1.0, 0.3333, 0.2489], ["O", 0.5051, 0.4874, 0.9605], ["O", 0.8354, 0.5222, 0.7925], ["Ca", 0.9822, 0.2885, 0.935], ["O", 0.7992, 0.4547, 0.909], ["Al", 0.9466, 0.5516, 0.8216], ["Al", 0.3005, 0.1849, 0.9], ["Al", 0.6554, 0.154, 0.95], ["Al", 0.1144, 0.5097, 0.7278], ["O", 0.3075, 0.5994, 0.8608], ["N", 0.6848, 0.587, 0.6583], ["N", 0.3486, 0.9589, 0.7158], ["Al", 0.3406, 0.8928, 0.7508], ["Ca", 0.699, 0.2276, 0.6548], ["O", 0.223, 0.9209, 0.7714], ["O", 0.6239, 0.2259, 0.8659], ["Ca", 0.0384, 0.9537, 0.8703], ["Al", 0.6174, 0.6407, 0.6893], ["Al", 0.6339, 0.1574, 0.7536], ["O", 0.2608, 0.2004, 0.8658], ["N", 0.9912, 0.4952, 0.9573], ["Ca", 0.3427, 0.5086, 0.9372], ["N", 0.5166, 0.9848, 0.771], ["O", 0.7869, 0.7156, 0.7444], ["N", 0.5222, 0.7183, 0.7611], ["O", 0.8043, 0.1565, 0.9623], ["Ca", 0.3063, 0.9769, 0.6462], ["O", 0.4671, 0.53, 0.6175], ["N", 0.0134, 0.0268, 0.9587], ["N", 0.0154, 0.1769, 0.8367], ["Ca", 0.6964, 0.7426, 0.9352], ["Al", 0.502, 0.3322, 0.9474], ["O", 0.3115, 0.6503, 0.9643], ["O", 0.5701, 0.2803, 0.8077], ["N", 0.5386, 0.5088, 0.7179], ["O", 0.1664, 0.3323, 0.9641], ["O", 0.9518, 0.4995, 0.7274], ["Ca", 0.8754, 0.1758, 0.7187], ["N", 0.3331, 0.1702, 0.6203], ["N", 0.9341, 0.6676, 0.6215], ["Ca", 0.0187, 0.8511, 0.9361], ["O", 0.7547, 0.089, 0.8515], ["Ca", 0.7721, 0.6851, 0.8157], ["Al", 0.3374, 0.6422, 0.7655], ["O", 0.6653, 0.1566, 0.7164], ["N", 0.4914, 0.6758, 0.6699], ["O", 0.2855, 0.2355, 0.7296], ["Ca", 0.9815, 0.6851, 0.7564], ["Al", 0.8465, 0.0141, 0.8298], ["O", 0.1682, 0.5195, 0.6924], ["O", 0.8438, 0.1586, 0.6705], ["N", 0.8227, 0.6517, 0.957], ["O", 0.4968, 0.6717, 0.9064], ["O", 0.8457, 0.448, 0.667], ["Ca", 0.7398, 0.4157, 0.7114], ["O", 0.238, 0.8428, 0.6097], ["Ca", 0.9031, 0.8373, 0.652], ["Ca", 0.0155, 0.5449, 0.8857], ["Al", 0.471, 0.32, 0.7248], ["O", 0.9579, 0.8416, 0.788], ["N", 0.2142, 0.6724, 0.9123], ["N", 0.97, 0.0262, 0.7351], ["O", 0.5336, 0.8003, 0.8175], ["Ca", 0.3535, 0.765, 0.6953], ["Al", 0.1797, 0.1628, 0.6369], ["O", 0.5175, 0.0209, 0.6669], ["Ca", 0.2976, 0.4202, 0.7008], ["O", 0.598, 0.5309, 0.7823], ["Ca", 0.2096, 0.3682, 0.8724], ["Al", 0.6108, 0.064, 0.8768], ["Al", 0.1273, 0.1966, 0.7473], ["O", 0.679, 0.3669, 0.6208], ["Al", 0.6446, 0.2929, 0.9004], ["O", 0.1039, 0.7108, 0.8119], ["O", 0.123, 0.0192, 0.6602], ["O", 0.5029, 0.0086, 0.9612], ["Al", 0.5011, 0.0894, 0.6994], ["Ca", 0.032, 0.3291, 0.7907], ["N", 0.0495, 0.1693, 0.6117], ["Ca", 0.4847, 0.3167, 0.8475], ["Ca", 0.4351, 0.5411, 0.8122], ["N", 0.6598, 0.3227, 0.9593], ["O", 0.2117, 0.2659, 0.917], ["O", 0.5018, 0.2519, 0.6917], ["O", 0.5921, 0.5624, 0.847], ["Ca", 0.3287, 0.7685, 0.8328], ["O", 0.6583, 0.1444, 0.9127], ["O", 0.7992, 0.227, 0.7697], ["N", 0.1046, 0.1525, 0.7833], ["Al", 0.9445, 0.9849, 0.7744], ["Al", 0.3669, 0.7097, 0.8915], ["O", 0.9294, 0.3833, 0.8295], ["O", 0.1779, 0.8117, 0.9605], ["Ca", 0.6889, 0.18, 0.8132], ["Al", 0.1653, 0.1693, 0.8209], ["Al", 0.7904, 0.524, 0.641], ["O", 0.2355, 0.3226, 0.6576], ["N", 0.1345, 0.5384, 0.6114], ["Al", 0.1726, 0.1843, 0.9508], ["Ca", 0.6705, 0.9319, 0.6647], ["Al", 0.8749, 0.8473, 0.72], ["Al", 0.1649, 0.6501, 0.9487], ["O", 0.2447, 0.5333, 0.7921], ["O", 0.3366, 0.1979, 0.9623], ["Ca", 0.0277, 0.633, 0.6874], ["N", 0.2407, 0.6869, 0.7418], ["Ca", 0.7468, 0.599, 0.8813], ["N", 0.5776, 0.2958, 0.751], ["N", 0.7114, 0.8383, 0.6235], ["Al", 0.1141, 0.6867, 0.6257], ["O", 0.9021, 0.6097, 0.8513], ["O", 0.8548, 0.8026, 0.9016], ["O", 0.1066, 0.3456, 0.7373], ["O", 0.1759, 0.0098, 0.8249], ["Al", 0.8255, 0.4932, 0.947], ["Al", 0.6553, 0.4083, 0.7824], ["Ca", 0.6029, 0.7685, 0.862], ["O", 0.9911, 0.3304, 0.8857], ["Al", 0.5927, 0.8737, 0.784], ["Al", 0.5941, 0.6661, 0.6384], ["O", 0.7586, 0.8231, 0.693], ["Al", 0.9244, 0.2566, 0.8538], ["Ca", 0.0206, 0.3061, 0.647], ["O", 0.9922, 0.7957, 0.7067], ["Ca", 0.4739, 0.3601, 0.6468], ["Ca", 0.1748, 0.012, 0.7068], ["Ca", 0.3487, 0.93, 0.9239], ["N", 0.4665, 0.8906, 0.8771], ["Ca", 0.3626, 0.1661, 0.7838], ["Al", 0.6056, 0.6192, 0.751], ["O", 0.3328, 0.3115, 0.8156], ["O", 0.7898, 0.9702, 0.7933], ["O", 0.8284, 0.8665, 0.8449], ["O", 0.2046, 0.0044, 0.9071], ["N", 0.4875, 0.2979, 0.9096], ["Al", 0.1192, 0.8732, 0.8016], ["O", 0.2009, 0.7344, 0.6582], ["Ca", 0.294, 0.5605, 0.6452]]}, "definitions": "The barrier for holes is the channel's valence edge less the insulator's, and that for electrons is the insulator's conduction edge less the channel's. By our own rule, the glass's valence edge passes over one filled level for every 20 anions, which in oxides usually puts it 0.2 to 0.7 eV under the highest, and with nitrogen can put it further. Its conduction edge passes over up to as many empty levels that are spread over fewer than ten atoms.", "run_times": ["r²SCAN and HSE06 on the channel's crystal (4 atoms): 11 s on 16 vCPUs (Intel Xeon).", "melt, quench and vibrations of the glass with PET-MAD, 6 runs (121 atoms): 930 to 2,177 s each on 4 vCPUs (AMD EPYC, Intel Xeon).", "r²SCAN relaxation of the glass in the DFT code, 6 runs (121 atoms): 100 to 358 s each on 16 vCPUs (AMD EPYC, Intel Xeon).", "levels of the glass in the DFT code, once with HSE06 and twice with dielectric-dependent PBE0, 6 runs (121 atoms): 218 to 533 s each on 16 vCPUs (AMD EPYC, Intel Xeon).", "melt and quench of the insulator on the channel with PET-MAD, 10 runs (305 atoms): 1,135 to 1,772 s each on 16 vCPUs (AMD EPYC, Intel Xeon).", "r²SCAN relaxation of the stack in the DFT code, 10 runs (395 atoms): 508 to 1,589 s each on 16 vCPUs (AMD EPYC, Intel Xeon)."]}